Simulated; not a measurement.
{"material": "ZrSi", "space_group": "Cmcm (63)", "method": "Plane-wave PAW DFT in our DFT code, on a perfect, fully ordered crystal, which may really be disordered, or stable only at another pressure or temperature. The main method, r²SCAN, relaxed it at 0 K within its space group, and searched its primitive cell for a lower electronic or magnetic state. Its Fermi surface is in r²SCAN, PBEsol, LAK (the meta-GGA of Lebeda, Aschebrock and Kümmel), HSE06 and r²SCAN with spin–orbit coupling, all from that structure and any moments, with no further search. Spin–orbit coupling is left out unless it's named. The interpolated bands were cut into sheets at a row of energies, for a thermal mean at 295 K, and Chambers's formula was summed over the electrons' semiclassical orbits on them, without magnetic breakdown. Except in any section on phonons, the scattering isn't calculated. Every state is assumed to have either the same mean free path λ or the same relaxation time, whose size then cancels from the weak-field Hall coefficient.", "definitions": "The Hall tensor R is that of E = (R B) × J, and is negative for electrons. Its mean is a third of its trace. The Hall density is 1/|eR|, from that mean, and counts the carriers only for a single round pocket. ρλ is the resistivity times an equal path, and its mean is that of the mean conductivity. The Hall mobility is the size of the mean R over the mean resistivity, so in an anisotropic metal it mixes directions. It's left out where the anisotropy is extreme, or puts it above the mobility for every choice of axes. The ballistic conductance is per area of the named plane. x lies along a, y in the plane of a and b, and z at right angles to both.", "tests": "Our tests, as shares of a Hall tensor's largest component (or of 0.5e-10 m³/C, if that is more), for assumed scattering: in the main method, finer meshes and sheets moved about 4,000 metals' tensors at 0 K by a median 0.3%, about one in 100 by over 10%, and the worst by 56%. Our own sum over the triangles stands in for the orbits where the usual sheets failed, where ρλ differs over tenfold between directions, or where the tensors at 0 and 295 K lie very far apart. In PBEsol, VASP with BoltzTraP2 repeated 131 cells of up to 8 atoms within a median 2.5% for equal paths and 5% for equal times, though a tenth were over about 20% off, and the worst 73%. The finer settings moved the mean transverse magnetoresistance at 100 T nm by a median 0.3% of itself and up to 20%, where it's over 0.001%. HSE06's k-mesh is twice as coarse as the others', and neither it nor the phonons' meshes were tested.", "lab_check": "Our Hall coefficients missed their lab check, which was fixed beforehand for equal paths. In 15 nonmagnetic compounds at room temperature, two of them silicides and none an aluminide, the main method's differed from the measured ones by a median 59%, with one sign wrong, and 5 of 14 elements' signs were wrong too. For equal times the compounds' differed by 57%, with no sign wrong. With the phonons' own scattering they differed by 39%, with no sign wrong, in the 14 that gave a value. Most of the measurements are of films or were read off figures, and three doubtful ones were left out. Other studies of three of our worst misses, which we looked for only afterwards, differ from those used by up to tenfold and lie nearer to ours, so these figures may overstate our errors up to twofold.", "series": ["The Si–Zr system: Hall coefficients", "Crystals in Cmcm with 2 Si and 2 X in the primitive cell: Hall coefficients", "Crystals in Cmcm with 2 Zr and 2 X in the primitive cell: Hall coefficients"], "doubts": ["Some of these results are doubtful; see the notes after them."], "with_the_phonons'_scattering": {"method": "The linearised Boltzmann equation was solved at 295 K, at each functional's own 0 K lattice and without spin–orbit coupling, with harmonic phonons and their couplings from density-functional perturbation theory. It leaves out thermal expansion, anharmonicity, defects and all other scattering. The mean free path is ρλ over the resistivity, averaged over three axes.", "by_method": {"r²SCAN": {"Hall_coefficient_1e-10_m3_C": {"field along a": -10.4, "field along b": 2.18, "field along c": -18.6, "mean": -8.93}, "resistivity_uohm_cm": {"along a": 14.5, "along b": 14.0, "along c": 11.0, "mean": 12.9}, "mean_free_path_nm": 17.9, "Hall_mobility_cm2_V_s": 69.0, "cell_lengths_A": [3.769, 9.945, 3.76]}, "PBEsol": {"Hall_coefficient_1e-10_m3_C": {"field along a": -10.4, "field along b": 1.74, "field along c": -17.1, "mean": -8.56}, "resistivity_uohm_cm": {"along a": 12.9, "along b": 12.6, "along c": 10.1, "mean": 11.7}, "mean_free_path_nm": 19.3, "Hall_mobility_cm2_V_s": 73.0, "cell_lengths_A": [3.732, 9.88, 3.742]}, "RPBE": {"Hall_coefficient_1e-10_m3_C": {"field along a": -11.0, "field along b": 2.11, "field along c": -19.1, "mean": -9.3}, "resistivity_uohm_cm": {"along a": 15.2, "along b": 14.7, "along c": 11.5, "mean": 13.6}, "mean_free_path_nm": 17.5, "Hall_mobility_cm2_V_s": 68.0, "cell_lengths_A": [3.797, 10.012, 3.79]}}, "the_resistivity's_lab_check": "This method missed its lab check. At room temperature the main method differed from the measured phonon-limited resistivities of 10 compounds by a factor of 1.6 on average (7 too low). Studies of one compound can differ by 70%. It differed from 16 less certain values, most of which include defects' resistance, by a factor of 1.9 on average (15 too low)."}, "Hall_coefficient_at_295_K_for_assumed_scattering_1e-10_m3_C": {"r²SCAN": {"equal_mean_free_paths": {"field along a": -12.1, "field along b": -0.194, "field along c": -18.0, "mean": -10.1}, "equal_relaxation_times": {"field along a": -10.5, "field along b": -2.04, "field along c": -20.7, "mean": -11.1}}, "PBEsol": {"equal_mean_free_paths": {"field along a": -12.2, "field along b": -1.18, "field along c": -17.8, "mean": -10.4}, "equal_relaxation_times": {"field along a": -10.7, "field along b": -2.75, "field along c": -20.2, "mean": -11.2}}, "LAK": {"equal_mean_free_paths": {"field along a": -12.2, "field along b": -0.029, "field along c": -18.3, "mean": -10.2}, "equal_relaxation_times": {"field along a": -10.5, "field along b": -1.97, "field along c": -21.3, "mean": -11.2}}, "HSE06": {"equal_mean_free_paths": {"field along a": -13.2, "field along b": -0.35, "field along c": -18.8, "mean": -10.8}, "equal_relaxation_times": {"field along a": -11.5, "field along b": -2.01, "field along c": -22.0, "mean": -11.8}}, "r²SCAN with spin–orbit coupling": {"equal_mean_free_paths": {"field along a": -12.4, "field along b": -0.187, "field along c": -18.3, "mean": -10.3}, "equal_relaxation_times": {"field along a": -10.8, "field along b": -1.91, "field along c": -21.0, "mean": -11.2}}}, "its_mean_for_equal_paths": {"sign": "All 5 methods with a value have it negative, though they share that assumption.", "range_across_methods_1e-10_m3_C": 0.7, "as_percent_of_their_mean_size": 6.8}, "from_that_mean": {"r²SCAN": {"sign": "as of electrons", "Hall_density_1e22_per_cm3": 0.618, "Hall_density_per_atom": 0.109, "Hall_mobility_for_each_nm_of_path_cm2_V_s": 4.34}, "PBEsol": {"sign": "as of electrons", "Hall_density_1e22_per_cm3": 0.601, "Hall_density_per_atom": 0.106, "Hall_mobility_for_each_nm_of_path_cm2_V_s": 4.52}, "LAK": {"sign": "as of electrons", "Hall_density_1e22_per_cm3": 0.615, "Hall_density_per_atom": 0.108, "Hall_mobility_for_each_nm_of_path_cm2_V_s": 4.34}, "HSE06": {"sign": "as of electrons", "Hall_density_1e22_per_cm3": 0.58, "Hall_density_per_atom": 0.102, "Hall_mobility_for_each_nm_of_path_cm2_V_s": 4.51}, "r²SCAN with spin–orbit coupling": {"sign": "as of electrons", "Hall_density_1e22_per_cm3": 0.606, "Hall_density_per_atom": 0.107, "Hall_mobility_for_each_nm_of_path_cm2_V_s": 4.34}}, "by_band_in_r²SCAN_for_equal_paths": {"about": "The bands near the Fermi level, upwards in energy, but for those with next to no part. Two that a screw axis sticks together on a face of the zone count as one.", "bands": [{"percent_of_the_conductivity": 38.1, "part_of_the_mean_Hall_coefficient_1e-10_m3_C": 4.55}, {"percent_of_the_conductivity": 61.9, "part_of_the_mean_Hall_coefficient_1e-10_m3_C": -14.6}]}, "magnetoresistance": {"about": "The rise of the resistivity in a field, in % and to no finer than 0.001, for equal paths. It depends only on the field times the path. A mean is over fields and currents along x, y and z. These values have no lab check.", "transverse_mean": {"r²SCAN": {"100 T nm": 2.2, "1000 T nm": 60.0}, "PBEsol": {"100 T nm": 2.1, "1000 T nm": 58.0}, "LAK": {"100 T nm": 2.2, "1000 T nm": 61.0}, "HSE06": {"100 T nm": 2.3, "1000 T nm": 62.0}, "r²SCAN with spin–orbit coupling": {"100 T nm": 2.0, "1000 T nm": 59.0}}, "longitudinal_mean": {"r²SCAN": {"100 T nm": 1.5, "1000 T nm": 25.0}, "PBEsol": {"100 T nm": 1.5, "1000 T nm": 26.0}, "LAK": {"100 T nm": 1.5, "1000 T nm": 26.0}, "HSE06": {"100 T nm": 1.5, "1000 T nm": 26.0}, "r²SCAN with spin–orbit coupling": {"100 T nm": 1.2, "1000 T nm": 23.0}}, "in_r²SCAN_at_100_T_nm": {"field along x": {"current along x": 1.8, "current along y": 2.0, "current along z": 2.0}, "field along y": {"current along x": 2.6, "current along y": 1.1, "current along z": 2.7}, "field along z": {"current along x": 1.8, "current along y": 1.8, "current along z": 1.5}}}, "Fermi_surface": {"r²SCAN": {"rho_lambda_1e-16_ohm_m2": {"along a": 26.0, "along b": 23.6, "along c": 20.8, "mean": 23.3}, "mean_speed_1e5_m_s": 6.39, "ballistic_conductance_1e15_S_m2": {"(001)": 0.346, "(100)": 0.306, "(010)": 0.299, "(110)": 0.312, "(101)": 0.305, "(011)": 0.349, "(111)": 0.313}}, "PBEsol": {"rho_lambda_1e-16_ohm_m2": {"along a": 25.9, "along b": 22.9, "along c": 20.7, "mean": 23.0}, "mean_speed_1e5_m_s": 6.05, "ballistic_conductance_1e15_S_m2": {"(001)": 0.351, "(100)": 0.31, "(010)": 0.307, "(110)": 0.316, "(101)": 0.307, "(011)": 0.354, "(111)": 0.315}}, "LAK": {"rho_lambda_1e-16_ohm_m2": {"along a": 26.1, "along b": 23.8, "along c": 20.8, "mean": 23.4}, "mean_speed_1e5_m_s": 6.46, "ballistic_conductance_1e15_S_m2": {"(001)": 0.345, "(100)": 0.305, "(010)": 0.296, "(110)": 0.31, "(101)": 0.305, "(011)": 0.348, "(111)": 0.312}}, "HSE06": {"rho_lambda_1e-16_ohm_m2": {"along a": 26.7, "along b": 24.2, "along c": 21.3, "mean": 23.9}, "mean_speed_1e5_m_s": 7.18, "ballistic_conductance_1e15_S_m2": {"(001)": 0.339, "(100)": 0.299, "(010)": 0.292, "(110)": 0.304, "(101)": 0.299, "(011)": 0.341, "(111)": 0.305}}, "r²SCAN with spin–orbit coupling": {"rho_lambda_1e-16_ohm_m2": {"along a": 26.6, "along b": 24.0, "along c": 21.2, "mean": 23.7}, "mean_speed_1e5_m_s": 6.32, "ballistic_conductance_1e15_S_m2": {"(001)": 0.34, "(100)": 0.3, "(010)": 0.293, "(110)": 0.305, "(101)": 0.3, "(011)": 0.343, "(111)": 0.307}}}, "at_0_K": {"Hall_coefficient_1e-10_m3_C": {"r²SCAN": {"equal_mean_free_paths": {"field along a": -12.4, "field along b": -0.293, "field along c": -18.5, "mean": -10.4}, "equal_relaxation_times": {"field along a": -10.7, "field along b": -2.13, "field along c": -21.3, "mean": -11.4}}}, "largest_change_of_a_component_with_finer_meshes_and_sheets_in_r²SCAN": {"equal_mean_free_paths": {"1e-10_m3_C": 0.014, "percent_of_the_largest_component": 0.1}, "equal_relaxation_times": {"1e-10_m3_C": 0.026, "percent_of_the_largest_component": 0.1}}}, "copper_calculated_likewise": {"Hall_coefficient_at_295_K_1e-10_m3_C": {"with_the_phonons'_scattering": {"r²SCAN": -0.399, "PBEsol": -0.389, "RPBE": -0.477}, "equal_mean_free_paths": {"r²SCAN": -0.357, "PBEsol": -0.358, "LAK": -0.35, "HSE06": -0.375}, "equal_relaxation_times": {"r²SCAN": -0.452, "PBEsol": -0.453, "LAK": -0.444, "HSE06": -0.472}}, "transverse_magnetoresistance_at_100_T_nm_percent": {"r²SCAN": 0.027, "PBEsol": 0.027, "LAK": 0.027, "HSE06": 0.028}}, "structure_in_r²SCAN": {"conventional_cell": {"lengths_A": [3.7687, 9.945, 3.7603], "angles_deg": [90.0, 90.0, 90.0]}, "primitive_vectors_A": [[1.8844, -4.9725, 0.0], [1.8844, 4.9725, 0.0], [0.0, 0.0, 3.7603]], "fractional_sites": [["Zr", 0.1451, 0.8549, 0.25], ["Zr", 0.8549, 0.1451, 0.75], ["Si", 0.4221, 0.5779, 0.25], ["Si", 0.5779, 0.4221, 0.75]]}, "notes_on_the_results": {"doubts": ["For a field along at least one axis, the Hall coefficient's sign depends on the scattering."]}, "run_times": ["r²SCAN relaxation of the crystal, with a search for lower electronic states, in our DFT code (4 atoms): 105 s on 16 vCPUs (AMD EPYC).", "r²SCAN Fermi sheets at 295 K, with their orbits in a magnetic field, in our DFT code (4 atoms): 226 s on 16 vCPUs (Intel Xeon).", "r²SCAN Fermi sheets at 0 K, with their orbits in a magnetic field, in our DFT code, 2 runs (4 atoms): 12 to 93 s each on 16 vCPUs (AMD EPYC, Intel Xeon).", "PBEsol Fermi sheets at 295 K, with their orbits in a magnetic field, in our DFT code (4 atoms): 105 s on 16 vCPUs (Intel Xeon).", "LAK Fermi sheets at 295 K, with their orbits in a magnetic field, in our DFT code (4 atoms): 68 s on 16 vCPUs (AMD EPYC).", "HSE06 Fermi sheets at 295 K, with their orbits in a magnetic field, in our DFT code (4 atoms): 106 s on 16 vCPUs (Intel Xeon).", "r²SCAN with spin–orbit coupling Fermi sheets at 295 K, with their orbits in a magnetic field, in our DFT code (4 atoms): 99 s on 16 vCPUs (AMD EPYC).", "r²SCAN phonons and their Hall coefficient, in our DFT code (4 atoms): 1,045 s on 32 vCPUs (Intel Xeon).", "PBEsol relaxation of the crystal, with a search for lower electronic states, in our DFT code (4 atoms): 50 s on 32 vCPUs (AMD EPYC).", "PBEsol phonons and their Hall coefficient, in our DFT code (4 atoms): 671 s on 32 vCPUs (Intel Xeon).", "RPBE relaxation of the crystal, with a search for lower electronic states, in our DFT code (4 atoms): 58 s on 32 vCPUs (AMD EPYC).", "RPBE phonons and their Hall coefficient, in our DFT code (4 atoms): 1,080 s on 32 vCPUs (Intel Xeon)."]}